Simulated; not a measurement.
{"material": "amorphous Zn₄₆Ga₃₄Hf₂₀ oxide", "family": "amorphous oxide semiconductors", "design": {"base": "Zn", "second": "Ga", "second_percent": 34, "third": "Hf", "third_percent": 20, "fourth": null, "fourth_percent": 0}, "nominal_atomic_percent": {"Ga": 14.35, "Hf": 8.44, "O": 57.81, "Zn": 19.41}, "method": "One cell of this glass, which learned potentials quenched from the melt and DFT then relaxed. One cell's values scatter about the glass's. Springs kept the hot anions from pairing. So fast a quench leaves more disorder than a real glass has, and the composition may really crystallise or unmix. VASP then calculated the cells in r²SCAN+rVV10 at one k-point, without spin. A cell counts as relaxed if no force is over 0.15 eV/Å. A learned potential proposes how the ions follow a strain or a field, and directions in which it slides are pinned. That can leave one cell's modulus a fifth too high. The moduli are Voigt's averages, an upper bound. Neighbours are counted within 1.32 times the cation's usual distance to its three nearest anions, and their means are over the cations. The mean bond length averages each kind of bond's median. The formation energy is from the elements' crystals and molecules, whose runs had their own cutoff and k-meshes, with no correction. The electrons' responses are plain r²SCAN's. The spectrum is of independent electrons on a finer mesh, with the empty bands raised by HSE06's shift. Tauc's line is fitted where α is 30,000 to 200,000 per cm, and no gap is given where it ends well below the cells' lowest transitions. The index is at 633 nm, from ε∞ in a finite field, with that spectrum's dispersion.", "check_against_measurements": {"summary": "Against measurements on dense films and bulk glasses of oxides and oxynitrides, this method's mean error, and its root-mean-square error in a change, were: density 1% low and 5% (45 cases); Young's modulus 18% low and 21% (29 cases); index 1% high and 3% (34 cases); dielectric constant κ 3% low and 37% (76 cases); Tauc gap 13% low and 23% (31 cases, and 1 with no value). Over amorphous materials of all sorts, they were 1% high and 2% for 50 bond lengths, and 1% high and 13% for 53 coordination numbers. No formation energy or thermal conductivity was compared.", "properties": {"density": {"bar": "met", "least_change_taken_as_resolved": "12%"}, "Young's modulus": {"bar": "missed, with an error in a change of 21% (23% among films), against a bar of 11% and 64% for predicting no change", "least_change_taken_as_resolved": "26%"}, "refractive index": {"bar": "missed, with an error in a change of 4.1% among films, against a bar of 3.5% and 19% for predicting no change", "least_change_taken_as_resolved": "7%"}, "dielectric constant κ": {"bar": "missed, with an error in a change of 37% (45% among films), against a bar of 15% and 90% for predicting no change", "least_change_taken_as_resolved": "57%"}, "mean bond length": {"bar": "missed, with an error in a change of 2.7% among films, against a bar of 2% and 22% for predicting no change", "least_change_taken_as_resolved": "4%"}, "mean coordination number": {"bar": "missed, with an error in a change of 13% (15% among films), against a bar of 10% and 69% for predicting no change", "least_change_taken_as_resolved": "17%"}}}, "atoms_in_the_cell": {"Ga": 14, "Hf": 8, "O": 56, "Zn": 19}, "density_g_per_cm3": 6.338, "youngs_modulus_gpa": 91.94, "mean_coordination": 4.634, "mean_bond_length_angstrom": 1.979, "formation_energy_ev_per_atom": -2.222, "bulk_modulus_gpa": 81.565, "shear_modulus_gpa": 35.035, "failures": [], "structure_from_the_learned_potential": {"cubic_cell_side_angstrom": 10.642, "positions_angstrom": {"Ga": [[3.742, 7.315, 2.552], [8.165, 7.032, 2.763], [9.954, 6.052, 7.878], [10.364, 4.919, 2.285], [2.004, 9.722, 10.37], [0.779, 8.022, 5.994], [6.746, 8.866, 8.651], [7.108, 0.036, 0.512], [0.797, 7.465, 3.006], [9.361, 9.686, 4.199], [4.049, 1.095, 4.759], [2.496, 2.053, 9.43], [10.035, 3.533, 9.841], [0.486, 3.058, 7.071]], "Hf": [[10.41, 2.246, 4.017], [2.693, 6.599, 8.182], [7.817, 3.054, 1.271], [4.59, 1.292, 1.46], [4.036, 3.256, 6.986], [6.507, 2.752, 9.017], [1.915, 10.416, 2.98], [5.597, 6.133, 7.512]], "O": [[2.002, 9.24, 6.793], [0.714, 2.335, 10.305], [8.933, 6.261, 6.432], [0.206, 9.732, 0.047], [7.841, 8.544, 3.895], [8.215, 7.501, 1.017], [2.409, 8.009, 9.763], [8.885, 0.79, 4.4], [8.434, 1.054, 1.309], [3.332, 10.05, 4.373], [2.42, 0.283, 9.031], [6.959, 9.177, 6.863], [5.888, 0.514, 4.555], [9.871, 8.973, 5.854], [4.201, 7.643, 7.095], [5.996, 4.111, 7.524], [2.336, 8.424, 2.257], [1.94, 5.21, 9.482], [7.032, 1.456, 7.64], [6.981, 6.984, 8.746], [1.03, 0.753, 4.684], [0.391, 3.535, 5.37], [7.874, 9.67, 9.859], [8.149, 3.025, 5.266], [1.76, 7.329, 4.627], [9.827, 6.835, 9.524], [4.238, 0.965, 6.685], [7.001, 5.604, 2.851], [10.108, 4.211, 8.146], [3.996, 5.447, 2.987], [9.185, 3.372, 2.724], [2.167, 2.837, 7.741], [3.613, 5.18, 6.959], [2.935, 0.019, 1.06], [4.94, 7.224, 1.182], [1.015, 6.183, 1.658], [6.498, 6.143, 5.708], [10.329, 1.401, 7.307], [6.638, 4.421, 0.064], [6.047, 1.503, 10.562], [3.354, 1.56, 3.015], [4.457, 6.058, 9.307], [0.576, 1.247, 2.266], [9.792, 6.369, 3.377], [0.081, 9.225, 3.073], [5.044, 9.408, 9.138], [6.18, 2.515, 2.372], [3.297, 2.796, 0.484], [9.444, 4.635, 0.58], [4.384, 2.774, 8.959], [0.914, 6.692, 7.26], [5.797, 10.284, 1.762], [1.138, 3.783, 2.942], [4.856, 7.88, 3.962], [8.383, 2.692, 9.857], [3.938, 3.024, 5.008]], "Zn": [[5.53, 5.974, 4.12], [3.663, 10.013, 7.807], [3.493, 8.364, 5.357], [9.377, 8.549, 10.523], [8.605, 1.649, 6.576], [2.887, 4.05, 3.746], [7.989, 7.861, 5.926], [10.221, 0.772, 0.651], [5.697, 5.491, 1.389], [0.927, 6.55, 10.479], [3.678, 4.46, 10.084], [0.873, 0.122, 6.534], [8.004, 4.809, 5.653], [6.103, 0.197, 6.499], [7.984, 6.081, 10.346], [7.127, 1.933, 4.017], [4.465, 7.931, 10.187], [1.67, 2.664, 1.489], [5.98, 9.425, 3.528]]}}, "structure_relaxed_by_dft": {"cubic_cell_side_angstrom": 10.597, "positions_angstrom": {"Ga": [[3.722, 7.282, 2.536], [8.104, 6.992, 2.751], [9.898, 6.037, 7.846], [10.315, 4.89, 2.276], [1.994, 9.685, 10.336], [0.76, 7.952, 5.953], [6.743, 8.838, 8.608], [7.053, 0.018, 0.521], [0.791, 7.428, 2.975], [9.308, 9.65, 4.188], [4.015, 1.105, 4.736], [2.505, 2.049, 9.383], [9.985, 3.513, 9.809], [0.473, 3.059, 7.043]], "Hf": [[10.359, 2.254, 4.027], [2.697, 6.596, 8.124], [7.765, 3.046, 1.279], [4.565, 1.318, 1.47], [4.029, 3.257, 6.952], [6.481, 2.731, 8.983], [1.892, 10.378, 2.963], [5.592, 6.106, 7.466]], "O": [[2.002, 9.151, 6.777], [0.72, 2.325, 10.267], [8.943, 6.267, 6.353], [0.201, 9.692, 0.071], [7.787, 8.512, 3.877], [8.154, 7.489, 1.012], [2.412, 7.975, 9.723], [8.837, 0.792, 4.435], [8.362, 1.044, 1.351], [3.333, 9.996, 4.326], [2.395, 0.279, 8.977], [6.92, 9.137, 6.814], [5.854, 0.527, 4.531], [9.839, 8.964, 5.851], [4.218, 7.644, 7.084], [5.974, 4.087, 7.497], [2.32, 8.402, 2.21], [1.951, 5.19, 9.421], [7.0, 1.432, 7.605], [6.991, 6.949, 8.696], [1.042, 0.765, 4.687], [0.42, 3.567, 5.345], [7.868, 9.656, 9.807], [8.171, 3.017, 5.24], [1.765, 7.275, 4.586], [9.797, 6.819, 9.492], [4.188, 0.966, 6.659], [6.981, 5.521, 2.828], [10.016, 4.194, 8.111], [3.985, 5.393, 2.93], [9.139, 3.353, 2.72], [2.162, 2.855, 7.703], [3.628, 5.192, 6.901], [2.906, 0.061, 1.06], [4.947, 7.193, 1.186], [1.026, 6.135, 1.64], [6.501, 6.109, 5.668], [10.294, 1.392, 7.289], [6.588, 4.383, 0.046], [6.003, 1.497, 10.53], [3.299, 1.601, 3.013], [4.461, 6.043, 9.265], [0.539, 1.241, 2.274], [9.746, 6.348, 3.365], [0.077, 9.19, 3.063], [5.046, 9.394, 9.12], [6.123, 2.529, 2.385], [3.299, 2.81, 0.497], [9.367, 4.623, 0.584], [4.367, 2.74, 8.915], [0.921, 6.621, 7.216], [5.728, 10.227, 1.762], [1.124, 3.755, 2.936], [4.836, 7.809, 3.962], [8.346, 2.642, 9.84], [3.99, 3.041, 4.978]], "Zn": [[5.5, 5.897, 4.103], [3.65, 9.95, 7.781], [3.474, 8.319, 5.336], [9.343, 8.511, 10.479], [8.567, 1.568, 6.527], [2.88, 3.992, 3.714], [7.93, 7.825, 5.872], [10.142, 0.776, 0.653], [5.624, 5.421, 1.389], [0.959, 6.539, 10.424], [3.679, 4.457, 10.061], [0.872, 0.094, 6.53], [8.038, 4.807, 5.568], [6.042, 0.194, 6.47], [7.937, 6.054, 10.307], [7.086, 1.952, 4.022], [4.477, 7.902, 10.153], [1.651, 2.642, 1.477], [5.921, 9.379, 3.524]]}}, "run_times": ["melt and quench on the learned potential PET-MAD-S 1.6 (with VASP's single points, to correct its pressure), 6 runs (97 to 100 atoms): 1,987 to 3,114 s each on 16 vCPUs (AMD EPYC, Intel Xeon).", "r²SCAN+rVV10 relaxation in VASP, 6 runs (97 to 100 atoms): 851 to 3,587 s each on 16 vCPUs (AMD EPYC, Intel Xeon).", "r²SCAN response to a field in VASP, 4 runs (97 to 100 atoms): 908 to 1,948 s each on 16 vCPUs (AMD EPYC, Intel Xeon).", "r²SCAN+rVV10 force constants in VASP, 4 runs (97 to 100 atoms): 1,369 to 1,708 s each on 16 vCPUs (AMD EPYC, Intel Xeon).", "r²SCAN+rVV10 elastic constants in VASP, 6 runs (97 to 100 atoms): 2,129 to 3,684 s each on 16 vCPUs (AMD EPYC, Intel Xeon).", "HSE06 levels in VASP, 4 runs (97 to 100 atoms): 339 to 567 s each on 16 vCPUs (AMD EPYC).", "r²SCAN optical spectrum in VASP, 4 runs (97 to 100 atoms): 1,439 to 3,209 s each on 16 vCPUs (AMD EPYC, Intel Xeon)."]}